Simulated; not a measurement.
{"formula": "Na2UPuTe4", "space_group": "P2/m", "property": "magnetic ground state among collinear orders", "method": {"name": "r²SCAN+rVV10", "program": "dft", "known_error": "On compounds of Ce, Yb and the actinides in our tests, it told rightly whether a magnet has a net moment or is an antiferromagnet in 29 of 41, and gave moments to 30 of 43 that have no magnetic order."}, "notes": ["The moments are spins alone, and a site's is that within a sphere whose radius is about 0.4 of its atom's shortest bond.", "A label such as Te1 counts that element's sites, in the structure's order.", "The values with spin–orbit coupling rest on a further run, with no atom moved and the spins started along c. All the others leave it out. A small change in an actinide's spin doesn't show that the coupling matters little.", "The polarisation is averaged over about 0.1 eV.", "A partly filled 5f shell has several states in r²SCAN, and a calculation can end in one that is up to 0.1 eV per atom above the lowest, with another gap and another ranking of the magnetic orders. In our tests, r²SCAN's volumes for metals with moments on uranium, plutonium or americium ran from 6% too small to 15% too large.", "The moments on uranium and plutonium are the spins alone, without the orbital moment, which opposes the spin and is usually as large or larger. The real moments on uranium and plutonium, and their order, may be quite different, and in many such metals they vanish. With five 5f electrons plutonium's real moment is about 1 μB at most, and with six it is zero, so a larger spin here doesn't mean a larger real moment.", "r²SCAN+rVV10 can give a metal moments that are too large, or that the real one lacks, and can choose the wrong order."], "caution": "Some of these results are doubtful; see the notes after them.", "structure": {"cell": {"a": 7.806, "b": 4.493, "c": 7.864, "beta": 109.35}, "sites": [["Na", "1a", 0, 0, 0], ["Na", "1e", 0.5, 0.5, 0], ["U", "1f", 0, 0.5, 0.5], ["Pu", "1g", 0.5, 0, 0.5], ["Te", "2m", 0.246, 0, 0.7418], ["Te", "2n", 0.253, 0.5, 0.259]], "relaxed_in": "r²SCAN+rVV10", "starting_structure": "a calculated one from the Alexandria database"}, "values": {"magnetic_order": "ferromagnetic", "kind_of_order_is_decided_in_this_method": false, "net_moment_μB_per_formula_unit": 8.0, "magnetisation_T": 0.36, "site_moments_μB": {"U": 2.68, "Pu": 5.07, "Te1": -0.06, "Te2": -0.07}, "spin_polarisation_at_fermi_level_percent": 100, "whole_band_gap_of_the_insulating_spin_eV": 2.22, "with_spin_orbit": {"sizes_of_spin_moments_μB": {"U": 2.55, "Pu": 4.88}, "net_spin_moment_μB_per_formula_unit": 7.75}, "without_it_on_the_same_k_points": {"sizes_of_spin_moments_μB": {"U": 2.68, "Pu": 5.07}, "net_spin_moment_μB_per_formula_unit": 8.0}, "list_of_orders": [{"order": "spins opposed in none of the Pu–U pairs at 4.50 Å, none of the U–U pairs at 4.52 Å and all at 7.86 Å", "energy_meV_per_magnetic_atom": -6.1}, {"order": "parallel spins", "energy_meV_per_magnetic_atom": 0}, {"order": "spins opposed in half of the Pu–U pairs at 4.50 Å, all of the U–U pairs at 4.52 Å and all at 7.86 Å", "energy_meV_per_magnetic_atom": 3.8}, {"order": "spins opposed in all of the Pu–U pairs at 4.50 Å, none of the U–U pairs at 4.52 Å and all at 7.86 Å", "energy_meV_per_magnetic_atom": 19.7}, {"order": "Pu opposed to U (spins opposed in all of the Pu–U pairs at 4.50 Å, none of the U–U pairs at 4.52 Å and none at 7.86 Å)", "energy_meV_per_magnetic_atom": 23}]}, "ground_state": {"method": "r²SCAN+rVV10", "program": "dft", "energy_above_hull_meV_per_atom": 0}, "notes_on_the_results": {"notes": ["By their coarse meshes of k-points, the list's energies can be several meV off.", "The magnetic order is undecided, since the states that were compared may fill their orbitals differently. The values are for the one that ends lowest.", "This is the lowest state found from 11 collinear starts. The list's distances and energies, per U or Pu atom, are from rougher runs with fewer k-points, on the structure relaxed from parallel spins. With the two compared states relaxed and with the full k-points, the best other state lies 42 meV per U or Pu atom higher. The list leaves out further states, from +4.9 up.", "The list has an opposed order 6.1 meV per U or Pu atom below parallel spins, and no final run has, so they probably reached different fillings of the orbitals. So the order is in doubt, and the final runs' difference needn't be a coupling of the spins.", "It is a half-metal, with its gap in the minority spin. DFT can miss strong correlation in the 5f bands of uranium and plutonium, so the real states at the Fermi level may be quite different."]}}